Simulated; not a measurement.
{"formula": "InGaSb2", "space_group": "P-4m2", "property": "vacancy", "of": {"defect": "Sb vacancy", "charge": 0}, "method": {"name": "r²SCAN+rVV10 supercell, relaxed in a fixed cell", "program": "dft", "known_error": "In 25 pure metals the vacancy's energy was 0.3 eV from the measured one on average and up to 1.1 eV off, and five vacancies other than O's in compounds with a gap were 0.2 to 1.1 eV too low; no alloy or metallic compound was checked, and of magnetic compounds only two oxides, whose O vacancies were 0.3 and 0.9 eV too high."}, "notes": ["It is in a supercell of 48 atoms that repeats every 11.8 Å.", "In the compound the chemical potential of Sb is at most its element's, and wherever it is lower, the vacancy costs less by as much.", "Only the neutral defect was calculated, though in a crystal with a gap a charged one may cost less.", "The values leave out spin–orbit coupling."], "caution": "Some of these results are doubtful; see the notes after them.", "structure": {"cell": {"a": 4.455, "c": 6.346}, "sites": [["In", "1a", 0, 0, 0], ["Ga", "1c", 0.5, 0.5, 0.5], ["Sb", "2g", 0, 0.5, 0.2674]], "relaxed_in": "r²SCAN+rVV10", "starting_structure": "a calculated one from the Materials Project"}, "values": {"formation_energy_with_its_atom_put_in_its_element_eV": 2.66, "the_same_with_no_atom_moved_eV": 3.13, "element_as": "rhombohedral Sb (space group R-3m)", "change_of_net_moment_muB": null}, "ground_state": {"method": "r²SCAN+rVV10", "program": "dft", "energy_above_hull_meV_per_atom": 17, "magnetic_order": "none"}, "notes_on_the_results": {"notes": ["In the unrelaxed cell, electrons or holes crowd the bands, for which our own rough estimate has taken 0.39 eV off. Without such corrections, relaxing gains 0.84 eV.", "Relaxing moves the nearest atoms: 2 Ga by between 0.29 Å inwards and 0.58 Å outwards; 2 In by 0.41 to 1.04 Å inwards. The distances that shorten by 0.4 Å or more, to under 3.6 Å, are 1 In–In from 4.45 to 3.12 Å and 1 Ga–In from 4.47 to 3.11 Å.", "Its cell was run without spin, so no moment was looked for. The crystal's gap in r²SCAN+rVV10 is 0.09 eV, and the vacancy leaves 1.0 electrons in it, about 0.1 eV above the valence band (from −0.2 to 0.3 eV in this cell), and 1.0 empty states in it, about 0.1 eV above the valence band (from −0.2 to 0.3 eV in this cell).", "A learned potential (PET-OMat) gave DFT its first guess. It also pushed the atoms around this vacancy to look for other minima, and the lowest that it reached in that way led DFT to the form that counts. Such a search can miss a still lower one. From the undistorted crystal, DFT reached the same energy. Also relaxed: the same site from its first guess, 0.10 eV higher (its largest move is In's 1.36 Å and its shortest new contact is Ga–In at 3.10 Å).", "The remaining notes are on the crystal's structure and ground state.", "Another structure of this formula, one from Alexandria in space group I-42d, lies 11 meV per atom below the crystal.", "In r²SCAN+rVV10, a gap as narrow as this crystal's is often half the real one, or less."]}, "run_times": {"this_property": ["The learned potential PET-OMat, relaxations of a supercell with a vacancy (47 atoms, 1 defect position): 51 s on 16 vCPUs (Intel Xeon).", "r²SCAN+rVV10 relaxation in a fixed cell, 4 runs (12 k-points): from 71 s (48 atoms, 5 steps) to 3.9 min (47 atoms, 12 steps) on 16 vCPUs (Intel Xeon), summing to 9.9 min.", "r²SCAN+rVV10 single point, 2 runs (4 atoms): 9 s (144 k-points) and 76 s (1,344 k-points) on 4 vCPUs (Intel Xeon 6975P-C).", "r²SCAN+rVV10 single point, 3 runs (47 atoms): from 72 s (12 k-points) to 5.8 min (112 k-points) on 16 vCPUs (Intel Xeon), summing to 11 min.", "Together these used 5.8 vCPU-hours.", "Its runs, timed or not, include those on the perfect crystal, but not any shared ones behind its element's energy."]}}